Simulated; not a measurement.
{"formula": "ZrPd5Si", "space_group": "P4/mmm", "property": "electric field gradients and quadrupole couplings", "method": {"name": "r²SCAN", "program": "our DFT code", "known_error": "In our tests on 74 crystals, 83 quadrupole couplings of various elements lay typically 10% from the measured ones, and within 25% four times in five, though small ones can be far off."}, "notes": ["The gradients are for atoms at rest. Vzz is the tensor's principal value of largest size. A coupling is the size of eQVzz/h, for the isotope's tabulated quadrupole moment Q (Stone, IAEA, INDC(NDS)-0833, 2021). A site's number counts its element's sites in the structure's order."], "caution": "Some of these results are doubtful; see the notes after them.", "values": {"sites": {"Zr": {"Vzz_1e21_V_per_m2": 0.38, "asymmetry": 0.0, "isotope": "91Zr", "quadrupole_coupling_size_MHz": 1.61, "highest_NQR_line_MHz": 0.483}, "Pd1": {"Vzz_1e21_V_per_m2": -7.89, "asymmetry": 0.0, "Vzz_axis": "along c", "isotope": "105Pd", "quadrupole_coupling_size_MHz": 126, "highest_NQR_line_MHz": 37.8}, "Pd2": {"Vzz_1e21_V_per_m2": -3.69, "asymmetry": 0.58, "Vzz_axis": "at right angles to c", "isotope": "105Pd", "quadrupole_coupling_size_MHz": 58.9, "highest_NQR_line_MHz": 16.7}, "Si": {"Vzz_1e21_V_per_m2": 0.74, "asymmetry": 0.0}}}, "structure": {"cell": {"a": 3.991, "c": 6.885}, "sites": [["Zr", "1a", 0, 0, 0], ["Pd", "1c", 0.5, 0.5, 0], ["Pd", "4i", 0, 0.5, 0.2916], ["Si", "1d", 0.5, 0.5, 0.5]], "relaxed_in": "r²SCAN", "starting_structure": "a calculated one from the Alexandria database"}, "ground_state": {"method": "r²SCAN", "program": "our DFT code", "energy_above_hull_meV_per_atom": 0, "magnetic_order": "none"}, "notes_on_the_results": {"notes": ["By Löwdin's projections, Pd1's d orbitals hold 9.29 electrons, and dxy + dx²−y² − (dxz + dyz)/2 − dz² is −0.05, with z along the axis of Vzz; Pd2's d orbitals hold 9.28 electrons, and dxy + dx²−y² − (dxz + dyz)/2 − dz² is +0.06, with z along the axis of Vzz. These counts move charge from anions to cations, so they compare only between sites with like neighbours, and to about 0.03 electron. A positive imbalance makes Vzz more positive, but uneven p orbitals, which aren't counted, often outweigh it.", "The gradient at Pd1 and Pd2 is what is left of large parts that cancel. In our repeats of gradients over 0.3 × 10²¹ V/m² that passed our other checks, our DFT code's and VASP's sizes differed by over a quarter at 3 of 36 sites of Pd and 12 of 55 of Pt.", "At Zr and Si, a coarser mesh of k-points may change the gradient by up to a quarter, or by 0.04 × 10²¹ V/m² where it is small."]}, "run_times": {"this_property": ["Our DFT code, r²SCAN single point with electric field gradients (7 atoms, 3,584 k-points): 11 s on 16 vCPUs (AMD EPYC).", "Our DFT code, r²SCAN single point with electric field gradients (7 atoms, 1,690 k-points): 23 s on 4 vCPUs (AMD EPYC).", "Our DFT code, r²SCAN single point (7 atoms, 810 k-points): 21 s on 4 vCPUs (AMD EPYC).", "Together these used 5.9 vCPU-minutes."]}}